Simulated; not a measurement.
{"formula": "Ti2Pt3Ga", "space_group": "P2/m", "property": "electric field gradients and quadrupole couplings", "method": {"name": "r²SCAN", "program": "dft", "known_error": "These runs use the DFT code's usual PAW data, as the ground state did."}, "notes": ["The gradients are for atoms at rest. Vzz is the tensor's principal value of largest size. A coupling is the size of eQVzz/h, for the isotope's tabulated quadrupole moment Q (Stone, IAEA, INDC(NDS)-0833, 2021). A site's number counts its element's sites in the structure's order.", "Spin–orbit coupling is left out, which can move the gradients at and beside Pt. In our tests it moved some heavy elements' by next to nothing, and Bi's in Bi₂Se₃ by over half.", "The gradients are those of the magnetic state, whose order, uneven filling of the orbitals or slight distortion can give a site a gradient or an asymmetry that the structure's symmetry forbids. Where it makes a site's atoms differ, the largest is given. An NQR line leaves out the hyperfine field of that order, which would split it.", "The remaining notes are on the crystal's structure and ground state.", "r²SCAN can give a metal moments that are too large, or that the real one lacks, and can choose the wrong order."], "caution": "Some of these results are doubtful; see the notes after them.", "structure": {"cell": {"a": 4.722, "b": 2.833, "c": 7.14, "beta": 107.5}, "sites": [["Ti", "2m", 0.2474, 0, 0.3506], ["Pt", "1b", 0, 0.5, 0], ["Pt", "2n", 0.2608, 0.5, 0.6824], ["Ga", "1d", 0.5, 0, 0]], "relaxed_in": "r²SCAN", "starting_structure": "a calculated one from the Alexandria database"}, "values": {"sites": {"Ti": {"Vzz_1e21_V_per_m2": 1.43, "asymmetry": 0.34, "isotope": "49Ti", "quadrupole_coupling_size_MHz": 8.53, "highest_NQR_line_MHz": 1.81}, "Pt1": {"Vzz_1e21_V_per_m2": 15.9, "asymmetry": 0.33, "Vzz_axis": "at 47° to its shortest bond (to Ga)"}, "Pt2": {"Vzz_1e21_V_per_m2": -7.54, "asymmetry": 0.47, "Vzz_axis": "towards a neighbouring Pt"}, "Ga": {"Vzz_1e21_V_per_m2": -5.14, "asymmetry": 0.47, "isotope": "69Ga", "quadrupole_coupling_size_MHz": 21.2, "highest_NQR_line_MHz": 11.0}}}, "ground_state": {"method": "r²SCAN", "program": "dft", "energy_above_hull_meV_per_atom": 79, "magnetic_order": "antiferromagnetic"}, "notes_on_the_results": {"notes": ["By Löwdin's projections in the DFT code, Pt1's d orbitals hold 9.00 electrons, and dxy + dx²−y² − (dxz + dyz)/2 − dz² is −0.06, with z along the axis of Vzz; Pt2's d orbitals hold 8.93 electrons, and dxy + dx²−y² − (dxz + dyz)/2 − dz² is +0.03, with z along the axis of Vzz. These counts move charge from anions to cations, so they compare only between sites with like neighbours, and to about 0.03 electron. A positive imbalance makes Vzz more positive, but uneven p orbitals, which aren't counted, often outweigh it.", "The gradient at Pt1 and Pt2 is what is left of large parts that cancel.", "At Ti and Ga, a coarser mesh of k-points may change the gradient by up to a quarter, or by 0.04 × 10²¹ V/m² where it is small.", "We haven't compared a gradient at Pt1 and Pt2 with measurement, so the known error doesn't cover it."]}, "run_times": {"this_property": ["r²SCAN single point with electric field gradients (12 atoms, 1,050 k-points, spin-polarised): 2.9 min on 16 vCPUs (Intel Xeon).", "r²SCAN single point with electric field gradients on a coarser k-mesh as a check (12 atoms, 480 k-points, spin-polarised): 60 s on 16 vCPUs (Intel Xeon).", "r²SCAN single point (12 atoms, 480 k-points, spin-polarised): 41 s on 16 vCPUs (AMD EPYC).", "Together these used 74 vCPU-minutes."]}}